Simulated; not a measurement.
{"material": "amorphous La₇₅Hf₂₅ oxide", "nominal_atomic_percent": {"Hf": 9.52, "La": 28.57, "O": 61.9}, "how_its_cells_were_made": "The learned potential PET-MAD-S 1.6 cooled 6 melts of about 98 atoms (starting temperature 4300 to 4500 K) at 94 to 290 K/ps, with its pressure corrected to DFT's, to 45% of their starting temperature, and then to 300 K in a few ps. VASP, in r²SCAN+rVV10 without spin, then relaxed each glass's atoms and volume at 0 K. Springs kept the hot anions from pairing. So fast a quench leaves more disorder than a real glass has, and the composition may really crystallise or unmix.", "cell": "Number 4 of 6. One cell's values scatter about the glass's.", "atoms_in_the_cell": {"Hf": 9, "La": 28, "O": 60}, "structure": {"method": "A learned potential's quench, last relaxed in r²SCAN+rVV10 by our DFT code.", "cubic_cell_side_angstrom": 11.58, "positions_angstrom": {"Hf": [[10.23, 11.06, 8.75], [9.43, 6.14, 5.72], [9.44, 2.55, 8.34], [0.67, 4.9, 4.86], [3.29, 5.19, 8.33], [10.49, 8.03, 11.01], [9.92, 4.32, 1.89], [4.28, 1.42, 8.54], [9.24, 0.6, 2.24]], "La": [[7.01, 0.23, 7.18], [10.76, 10.96, 5.45], [9.14, 2.82, 4.83], [7.11, 2.06, 10.85], [7.08, 9.54, 11.5], [11.54, 5.49, 9.11], [0.57, 10.57, 0.77], [4.54, 8.09, 2.33], [3.01, 10.66, 5.19], [1.17, 1.82, 3.19], [0.89, 2.21, 10.8], [4.19, 0.32, 0.95], [7.57, 5.86, 10.61], [1.02, 7.92, 6.81], [6.62, 4.28, 2.58], [4.14, 4.02, 11.44], [4.88, 8.4, 7.95], [0.64, 7.95, 3.09], [2.68, 7.9, 11.01], [1.32, 5.17, 1.27], [3.94, 5.12, 4.91], [7.14, 9.7, 4.44], [8.86, 7.49, 2.48], [8.48, 8.22, 7.93], [1.23, 2.44, 6.96], [6.37, 4.19, 7.44], [5.11, 1.56, 4.3], [2.0, 10.66, 9.06]], "O": [[8.55, 7.83, 0.21], [11.0, 3.89, 0.32], [2.12, 3.39, 4.76], [6.84, 8.65, 2.24], [11.51, 0.21, 10.06], [4.45, 11.02, 8.96], [10.86, 6.11, 2.12], [5.18, 5.96, 3.18], [4.56, 0.74, 6.52], [10.58, 1.16, 7.23], [3.79, 3.35, 7.54], [4.78, 9.45, 0.33], [8.28, 3.76, 9.49], [8.34, 5.4, 1.32], [5.0, 5.17, 9.42], [6.41, 4.09, 0.14], [2.18, 4.35, 9.88], [5.84, 3.66, 4.95], [0.96, 9.39, 4.86], [9.0, 10.46, 7.11], [7.82, 0.2, 0.78], [1.25, 0.7, 5.4], [2.3, 0.1, 11.4], [8.67, 2.64, 2.37], [0.53, 6.66, 11.12], [4.64, 1.84, 10.65], [2.47, 7.07, 8.77], [6.69, 8.02, 9.54], [11.32, 6.69, 4.92], [6.2, 2.0, 8.57], [10.97, 0.89, 1.35], [9.67, 6.59, 9.83], [2.21, 1.35, 8.72], [9.21, 10.44, 3.26], [7.97, 5.89, 7.09], [5.33, 2.28, 2.1], [0.11, 10.08, 7.68], [1.99, 6.01, 3.64], [7.17, 0.55, 4.83], [2.9, 9.35, 7.12], [2.17, 2.99, 1.14], [10.74, 8.75, 1.34], [9.51, 9.49, 9.83], [4.53, 6.16, 6.88], [0.67, 9.17, 10.52], [1.66, 5.25, 6.76], [3.4, 6.21, 0.68], [10.41, 1.16, 3.97], [11.27, 3.22, 8.87], [3.13, 0.48, 3.07], [8.13, 2.64, 6.85], [10.52, 7.04, 7.36], [8.79, 5.09, 4.02], [11.38, 3.81, 3.33], [8.73, 0.91, 9.23], [6.5, 9.4, 6.8], [10.65, 4.24, 6.06], [8.69, 7.88, 5.03], [2.2, 8.85, 1.67], [4.79, 9.63, 4.07]]}}, "density": {"method": "The volume that VASP's r²SCAN+rVV10 gave after the learned potential's quench.", "known_error": "It was 4% from the measured density (root mean square) in 45 oxide glasses and dense films.", "g_per_cm3": 6.9}, "thermal_conductivity": {"method": "Calculated by the harmonic theory of Allen and Feldman, in r²SCAN+rVV10 without spin, by our plane-wave PAW DFT code. That relaxed the cell's atoms again at its volume, to 0.003 eV/Å, and found its force constants by perturbation theory, at 500 eV and Γ. They were interpolated to 4×4×4 wavevectors, with the long-ranged forces of the Born charges. A mode's diffusivity sums its couplings to the others by the heat flux, and we gave that sum's delta function a Gaussian's standard deviation of 0.87 meV, which is four spacings of the lower half of the modes. The modes have Bose–Einstein statistics, and the structure is frozen at every temperature. Anharmonicity, the long free paths of sound waves, any electrons' heat and a film's interfaces are left out.", "known_error": "It usually reads low, and it failed its check on films. For about 55 bulk oxide glasses at room temperature, it gave a median 0.8 of the measured value, and 0.65 to 1.1 for eight in ten. About a quarter of those were measured as diffusivities, which we multiplied by our own heat capacities. For 19 oxide and nitride films the median was 0.8 too, but that range was 0.5 to 1.6, and it predicted the changes between one laboratory's films no better than assuming none. In–Zn and In–Ga–Zn oxides read 0.45 to 0.75, and no oxide of Hf or Zr could be checked. Other temperatures are nearly unchecked, and the cold values can be much lower still, as Si₃N₄'s was at 100 K.", "at_300_k_w_per_m_k": 0.722, "along_x_y_and_z_at_300_k_w_per_m_k": [0.72, 0.767, 0.678], "by_temperature_w_per_m_k": {"100 K": 0.415, "150 K": 0.544, "200 K": 0.629, "250 K": 0.685, "300 K": 0.722, "400 K": 0.764, "500 K": 0.787, "600 K": 0.8}}, "dielectric_response": {"method": "Perturbation theory in r²SCAN+rVV10 by our DFT code, on a shifted 2×2×2 mesh, with the ions' part from the harmonic modes at Γ. One soft mode can dominate that part in a cell.", "known_error": "These weren't themselves checked against measurements. In 356 oxide cells both constants were a median 2% above those of a method in VASP, whose static constant erred by about 25% against measured oxides. That one was 1.6 to 1.8 times too high for five of nine films with much La or Zr, and only 0.4 to 0.6 of the four highest measured constants, those of Nb₂O₅, SrTa₂O₆, LaLuO₃ and a bismuth borate.", "electronic_dielectric_constant": 4.29, "static_dielectric_constant": 24.1, "mean_born_charges_e": {"Hf": 4.75, "La": 4.11, "O": -2.63}}, "notes_on_the_results": {"remarks": ["1 of the 6 melts showed Bragg peaks at first, and ended amorphous only when cooled again, faster."]}, "run_times": ["r²SCAN+rVV10 relaxation, perturbation theory with a field and Allen–Feldman sums in our DFT code (97 atoms): 779 s on 16 vCPUs (AMD EPYC)."]}